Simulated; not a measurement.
{"formula": "Yb6NpO12", "space_group": "R-3", "property": "magnetic ground state among collinear orders", "method": {"name": "r²SCAN+U (U = 1 eV on Np)", "program": "dft", "known_error": "Our tests don't give its error for the magnetic order of a compound of Np or Pu, and it can choose the wrong order, or give one to a crystal that really has none."}, "notes": ["The moments are spins alone, and a site's is that within a sphere whose radius is about 0.4 of its atom's shortest bond.", "A label such as O1 counts that element's sites, in the structure's order.", "The values with spin–orbit coupling rest on a further run, with no atom moved and the spins started along c. All the others leave it out. A small change in an actinide's spin doesn't show that the coupling matters little.", "r²SCAN binds trivalent Yb too weakly, by about 0.6 eV for each Yb atom beyond its usual error, and divalent YbCl₂ by 0.4, in our tests against measurement. It also puts Yb's filled 4f levels too high, which narrows the gap of a compound of divalent Yb or closes it.", "The moments on neptunium are the spins alone, without the orbital moment, which opposes the spin and is usually as large or larger. The real moments on neptunium, and their order, may be quite different, or they may vanish.", "Beside the open 4f shell of trivalent Ce, Eu or Yb, the gap in r²SCAN+U usually opens at the 4f levels, and was 4 to 8 times too narrow in our tests on five oxides.", "With spin–orbit coupling a gap in r²SCAN+U is usually too narrow, so it needn't be nearer the real one than the gap without."], "caution": "Some of these results are doubtful; see the notes after them.", "values": {"magnetic_order": "ferromagnetic", "kind_of_order_is_decided_in_this_method": false, "net_moment_μB_per_formula_unit": 7.0, "magnetisation_T": 0.32, "site_moments_μB": {"Yb": 0.91, "Np": 1.06, "O1": 0.07, "O2": -0.03}, "with_spin_orbit": {"sizes_of_spin_moments_μB": {"Yb": 0.84, "Np": 0.97}, "net_spin_moment_μB_per_formula_unit": 6.44}, "without_it_on_the_same_k_points": {"sizes_of_spin_moments_μB": {"Yb": 0.91, "Np": 1.06}, "net_spin_moment_μB_per_formula_unit": 7.0}, "list_of_orders": [{"order": "parallel spins", "energy_meV_per_magnetic_atom": 0}, {"order": "spins opposed in none of the Np–Np pairs at 6.42 Å, 1/3 of the Yb–Yb pairs at 3.49 Å and 1/6 of the Np–Yb pairs at 3.62 Å", "energy_meV_per_magnetic_atom": 1.0}, {"order": "spins opposed in none of the Np–Np pairs at 6.42 Å, 1/3 of the Yb–Yb pairs at 3.49 Å and 1/3 of the Np–Yb pairs at 3.62 Å", "energy_meV_per_magnetic_atom": 1.1}, {"order": "Np opposed to Yb (spins opposed in none of the Np–Np pairs at 6.42 Å, none of the Yb–Yb pairs at 3.49 Å and all of the Np–Yb pairs at 3.62 Å)", "energy_meV_per_magnetic_atom": 2.0}, {"order": "spins opposed in all of the Np–Np pairs at 6.42 Å, all of the Yb–Yb pairs at 3.49 Å and all of the Np–Yb pairs at 3.62 Å", "energy_meV_per_magnetic_atom": 2.3}]}, "structure": {"cell": {"a": 9.761, "c": 9.228}, "sites": [["Yb", "18f", 0.0387, 0.2517, 0.6428], ["Np", "3a", 0, 0, 0], ["O", "18f", 0.03, 0.2205, 0.3978], ["O", "18f", 0.0372, 0.1977, 0.8859]], "relaxed_in": "r²SCAN+U (U = 1 eV on Np)", "starting_structure": "a guess, made by putting other elements into another crystal's structure, and relaxing or resizing it with learned potentials"}, "ground_state": {"method": "r²SCAN+U", "program": "dft", "energy_above_hull_meV_per_atom": 0}, "notes_on_the_results": {"notes": ["By their coarse meshes of k-points, the list's energies can be several meV off.", "The magnetic order is undecided, since the lowest states are too close to rank with confidence. One of them has a net moment of 5.0 μB per formula unit, and the values are for another.", "This is the lowest state found from 17 collinear starts. The list's distances and energies, per Yb or Np atom, are from rougher runs with fewer k-points, on the structure relaxed from parallel spins. With the full k-points, and relaxed only where that promised a gain, the best other state lies 0.9 meV per Yb or Np atom higher. The gap depends on the order: in r²SCAN+U and on the same k-points, another state, with a net moment of 5.0 μB per formula unit, has a gap that is 0.06 eV wider. In the rougher runs, an opposed order at +1.7 meV per Yb or Np atom has a gap in r²SCAN+U that is 0.20 eV wider than parallel spins'. The list leaves out further states, from +1.7 up.", "The electrons with a U may settle in several states, and this is the lowest that a search found in this cell.", "The ground state's band edges with spin–orbit coupling were looked for only at likely k-points, since a full search ended in a higher state. So its gap with that may be too wide."]}}